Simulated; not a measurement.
{"formula": "AgMn(SO4)2", "space_group": "C2/m", "property": "altermagnetism and spin splitting", "method": {"name": "r²SCAN+U (U = 1.7 eV on Mn)", "program": "dft", "known_error": "Its classing of a given order agreed with a second analysis for all 137 antiferromagnets in our tests, so it is as sure as the calculated order and structure."}, "notes": ["These values belong to the calculated collinear order, which may well not be the real one, and another order would have others.", "In the calculated order, spins are opposed in half of the Mn–Mn pairs at 4.74 Å and in all at 5.30 Å. The real crystal's pattern can be another.", "The remaining notes are on the crystal's structure and ground state.", "In our tests on oxides, the gap in r²SCAN with a U missed measured ones by 0.5 eV on average, and was about as often too wide as too narrow.", "r²SCAN+U can choose the wrong magnetic order, or give one to a crystal that really has none."], "values": {"is_altermagnet": false, "largest_spin_moment_within_a_sphere_μB": 3.41}, "structure": {"cell": {"a": 7.856, "b": 5.299, "c": 7.243, "beta": 93.5}, "sites": [["Ag", "2a", 0, 0, 0], ["Mn", "2c", 0, 0, 0.5], ["S", "4i", 0.3628, 0, 0.7221], ["O", "4i", 0.2381, 0, 0.5562], ["O", "4i", 0.2833, 0, 0.8966], ["O", "8j", 0.029, 0.2715, 0.2945]], "relaxed_in": "r²SCAN+U (U = 1.7 eV on Mn)", "starting_structure": "a calculated one, made by putting other elements into a structure from the Materials Project or the Crystallography Open Database and relaxing it with the learned potential PET-OMat"}, "ground_state": {"method": "r²SCAN+U", "program": "dft", "energy_above_hull_meV_per_atom": 0, "magnetic_order": "antiferromagnetic"}, "notes_on_the_results": {"notes": ["It isn't an altermagnet, since a translation takes one spin's atoms to the other's, which makes the two spins' bands the same at every k-point. None of the orders that were searched is one."]}}